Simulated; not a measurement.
{"series": "Exchange of hydroxide, oxide or water for H₄SiO₄, to give M(IV) with 2 × silicate, at a net charge of 0", "what_changes": "the element M", "about": "These values are gathered from the members' own records, and the series may have further members that aren't given here. A pair of members is compared in the methods that have both. The methods disagree on it if two put it in opposite orders, each by more than any stated margin, and it's otherwise too close to tell if one is within that margin. Signs are counted likewise. A percentage is null where the mean size is within the margin. Agreement between methods doesn't show that they're right.", "quantities": [{"quantity": "log₁₀ K of exchange, with 12 outer waters", "methods_and_checks": ["Single points in def2-TZVPD and SMD water, with any CCSD(T) in a local approximation (DLPNO) and near its basis limit, on B3LYP-D4's structures and vibrations of the lowest forms that a learned potential proposed, at 25 °C. Any CCSD(T) has ωB97M-V's outer waters. All methods share their arrangements, which scatter by about 6 kJ/mol a solute, so small differences between members may be chance. We found too few measured constants of this sort to check it. As a rough guide, this is the check of our binding constants. Against 553 binding constants that were measured, or follow from measured constants, ωB97M-V's values with 12 outer waters were 2.5 powers of ten off on average (50% of their mean size), with a mean error of +1.8."], "members": [{"member": "Si", "note": "[Si(H₃SiO₄)(OH)₃] + H₄SiO₄ ⇌ [Si(H₃SiO₄)₂(OH)₂] + H₂O. Its record lists a doubt.", "ωB97M-V": 1.0, "PBE0-D3(BJ)": 0.6, "r²SCAN-D4": 0.3, "CCSD(T)": 0.9}, {"member": "Ti", "note": "[Ti(H₃SiO₄)(OH)₃(H₂O)₂] + H₄SiO₄ ⇌ [TiO(H₃SiO₄)₂(H₂O)₂] + 2 H₂O.", "ωB97M-V": 5.3, "PBE0-D3(BJ)": 6.8, "r²SCAN-D4": 4.3}, {"member": "Ge", "note": "[Ge(H₃SiO₄)(OH)₃] + H₄SiO₄ ⇌ [Ge(H₃SiO₄)₂(OH)₂] + H₂O.", "ωB97M-V": -1.4, "PBE0-D3(BJ)": -2.3, "r²SCAN-D4": -2.8, "CCSD(T)": -1.5}, {"member": "Zr", "note": "[Zr(H₃SiO₄)(OH)₃(H₂O)₂] + H₄SiO₄ ⇌ [Zr(H₃SiO₄)₂(OH)₂(H₂O)₃].", "ωB97M-V": 1.5, "PBE0-D3(BJ)": -1.6, "r²SCAN-D4": -1.3}, {"member": "Sn", "note": "[Sn(H₃SiO₄)(OH)₃(H₂O)₂] + H₄SiO₄ ⇌ [Sn(H₃SiO₄)₂(OH)₂(H₂O)₂] + H₂O.", "ωB97M-V": 3.2, "PBE0-D3(BJ)": 2.4, "r²SCAN-D4": 1.8}, {"member": "Hf", "note": "[Hf(H₃SiO₄)(OH)₃(H₂O)₂] + H₄SiO₄ ⇌ [Hf(H₃SiO₄)₂(OH)₂(H₂O)₂] + H₂O.", "ωB97M-V": 4.7, "PBE0-D3(BJ)": 4.9, "r²SCAN-D4": 3.3}], "agreement": {"margin": 0.5, "all methods": {"on_each_member's_sign": {"agree": 4, "disagree": 1, "too_close_to_tell": 1}, "on_each_pair's_order": {"agree": 14, "disagree": 0, "too_close_to_tell": 1}}, "PBE0-D3(BJ) against ωB97M-V": {"on_each_member's_sign": {"agree": 5, "disagree": 1}, "on_each_pair's_order": {"agree": 14, "disagree": 0, "too_close_to_tell": 1}, "mean_difference": -0.583, "mean_absolute_difference_as_percent_of_the_mean_size": 40.4, "mean_absolute_difference_in_changes_between_members_as_percent_of_their_mean_size": 57.7}, "r²SCAN-D4 against ωB97M-V": {"on_each_member's_sign": {"agree": 4, "disagree": 1, "too_close_to_tell": 1}, "on_each_pair's_order": {"agree": 14, "disagree": 0, "too_close_to_tell": 1}, "mean_difference": -1.45, "mean_absolute_difference_as_percent_of_the_mean_size": 50.9, "mean_absolute_difference_in_changes_between_members_as_percent_of_their_mean_size": 25.3}, "CCSD(T) against ωB97M-V": {"on_each_member's_sign": {"agree": 2, "disagree": 0}, "on_each_pair's_order": {"agree": 1, "disagree": 0}, "mean_difference": -0.1, "mean_absolute_difference_as_percent_of_the_mean_size": 8.3, "mean_absolute_difference_in_changes_between_members_as_percent_of_their_mean_size": 0.0}}}, {"quantity": "log₁₀ K of exchange, with no outer waters", "methods_and_checks": ["Single points in def2-TZVPD and SMD water, with any CCSD(T) in a local approximation (DLPNO) and near its basis limit, on B3LYP-D4's structures and vibrations of the lowest forms that a learned potential proposed, at 25 °C. Each species' form was chosen by ωB97M-V, allowing for outer waters, and so needn't be its lowest without them, or in another method. We found too few measured constants of this sort to check it. As a rough guide, this is the check of our binding constants. Against 553 binding constants that were measured, or follow from measured constants, ωB97M-V's values with no outer waters were 9.3 powers of ten off on average (185% of their mean size), with a mean error of +9.3."], "members": [{"member": "Si", "note": "[Si(H₃SiO₄)(OH)₃] + H₄SiO₄ ⇌ [Si(H₃SiO₄)₂(OH)₂] + H₂O. Its record lists a doubt.", "ωB97M-V": 1.1, "PBE0-D3(BJ)": 1.6, "r²SCAN-D4": 1.4, "LC-ωPBE-D3(BJ)": 1.4, "CCSD(T)": 1.0}, {"member": "Ti", "note": "[Ti(H₃SiO₄)(OH)₃(H₂O)₂] + H₄SiO₄ ⇌ [TiO(H₃SiO₄)₂(H₂O)₃] + H₂O.", "ωB97M-V": 0.6, "PBE0-D3(BJ)": 0.4, "r²SCAN-D4": -0.8, "LC-ωPBE-D3(BJ)": 1.9}, {"member": "Ge", "note": "[Ge(H₃SiO₄)(OH)₃] + H₄SiO₄ ⇌ [Ge(H₃SiO₄)₂(OH)₂] + H₂O.", "ωB97M-V": -0.2, "PBE0-D3(BJ)": 0.0, "r²SCAN-D4": -0.1, "LC-ωPBE-D3(BJ)": 0.1, "CCSD(T)": -0.4}, {"member": "Zr", "note": "[Zr(H₃SiO₄)(OH)₃(H₂O)₂] + H₄SiO₄ ⇌ [Zr(H₃SiO₄)₂(OH)₂(H₂O)₃].", "ωB97M-V": -0.4, "PBE0-D3(BJ)": -0.8, "r²SCAN-D4": 0.1, "LC-ωPBE-D3(BJ)": -0.8}, {"member": "Sn", "note": "[Sn(H₃SiO₄)(OH)₃(H₂O)₂] + H₄SiO₄ ⇌ [Sn(H₃SiO₄)₂(OH)₂(H₂O)₂] + H₂O.", "ωB97M-V": 2.9, "PBE0-D3(BJ)": 3.4, "r²SCAN-D4": 3.1, "LC-ωPBE-D3(BJ)": 3.6}, {"member": "Hf", "note": "[Hf(H₃SiO₄)(OH)₃(H₂O)₂] + H₄SiO₄ ⇌ [Hf(H₃SiO₄)₂(OH)₂(H₂O)₂] + H₂O.", "ωB97M-V": 4.7, "PBE0-D3(BJ)": 4.9, "r²SCAN-D4": 4.6, "LC-ωPBE-D3(BJ)": 5.3}], "agreement": {"margin": 0.5, "all methods": {"on_each_member's_sign": {"agree": 3, "disagree": 1, "too_close_to_tell": 2}, "on_each_pair's_order": {"agree": 11, "disagree": 2, "too_close_to_tell": 2}}, "PBE0-D3(BJ) against ωB97M-V": {"on_each_member's_sign": {"agree": 3, "disagree": 0, "too_close_to_tell": 3}, "on_each_pair's_order": {"agree": 12, "disagree": 0, "too_close_to_tell": 3}, "mean_difference": 0.133, "mean_absolute_difference_as_percent_of_the_mean_size": 20.2, "mean_absolute_difference_in_changes_between_members_as_percent_of_their_mean_size": 18.7}, "r²SCAN-D4 against ωB97M-V": {"on_each_member's_sign": {"agree": 3, "disagree": 1, "too_close_to_tell": 2}, "on_each_pair's_order": {"agree": 11, "disagree": 2, "too_close_to_tell": 2}, "mean_difference": -0.0667, "mean_absolute_difference_as_percent_of_the_mean_size": 26.3, "mean_absolute_difference_in_changes_between_members_as_percent_of_their_mean_size": 30.6}, "LC-ωPBE-D3(BJ) against ωB97M-V": {"on_each_member's_sign": {"agree": 4, "disagree": 0, "too_close_to_tell": 2}, "on_each_pair's_order": {"agree": 13, "disagree": 0, "too_close_to_tell": 2}, "mean_difference": 0.467, "mean_absolute_difference_as_percent_of_the_mean_size": 36.4, "mean_absolute_difference_in_changes_between_members_as_percent_of_their_mean_size": 28.3}, "CCSD(T) against ωB97M-V": {"on_each_member's_sign": {"agree": 1, "disagree": 0, "too_close_to_tell": 1}, "on_each_pair's_order": {"agree": 1, "disagree": 0}, "mean_difference": -0.15, "mean_absolute_difference_as_percent_of_the_mean_size": 23.1, "mean_absolute_difference_in_changes_between_members_as_percent_of_their_mean_size": 7.7}}}, {"quantity": "the product's shortest bond from the centre to that ligand, in Å", "methods_and_checks": ["B3LYP-D4 in C-PCM water, with no outer waters. Each species' form was chosen by ωB97M-V, allowing for outer waters, and so needn't be its lowest without them, or in another method."], "members": [{"member": "Si", "note": "In [Si(H₃SiO₄)₂(OH)₂].", "B3LYP-D4": 1.626}, {"member": "Ti", "note": "In [TiO(H₃SiO₄)₂(H₂O)₃].", "B3LYP-D4": 1.905}, {"member": "Ge", "note": "In [Ge(H₃SiO₄)₂(OH)₂].", "B3LYP-D4": 1.765}, {"member": "Zr", "note": "In [Zr(H₃SiO₄)₂(OH)₂(H₂O)₃].", "B3LYP-D4": 2.074}, {"member": "Sn", "note": "In [Sn(H₃SiO₄)₂(OH)₂(H₂O)₂].", "B3LYP-D4": 2.026}, {"member": "Hf", "note": "In [Hf(H₃SiO₄)₂(OH)₂(H₂O)₂].", "B3LYP-D4": 2.033}]}]}